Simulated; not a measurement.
{"formula": "AgAl4", "space_group": "I4/m", "property": "electric field gradients and quadrupole couplings", "method": {"name": "r²SCAN", "program": "dft", "known_error": "In our tests on 74 crystals, 83 quadrupole couplings of various elements lay typically 10% from the measured ones, and within 25% four times in five, though small ones can be far off."}, "notes": ["The gradients are for atoms at rest. Vzz is the tensor's principal value of largest size. A coupling is the size of eQVzz/h, for the isotope's tabulated quadrupole moment Q (Stone, IAEA, INDC(NDS)-0833, 2021)."], "caution": "Some of these results are doubtful; see the notes after them.", "structure": {"cell": {"a": 6.377, "c": 4.028}, "sites": [["Ag", "2a", 0, 0, 0], ["Al", "8h", 0.1967, 0.3966, 0]], "relaxed_in": "r²SCAN", "starting_structure": "a calculated one from the Alexandria database"}, "values": {"sites": {"Ag": {"Vzz_1e21_V_per_m2": 0.92, "asymmetry": 0.0}, "Al": {"Vzz_1e21_V_per_m2": 0.58, "asymmetry": 0.75, "Vzz_axis": "at right angles to c", "isotope": "27Al", "quadrupole_coupling_size_MHz": 2.05, "highest_NQR_line_MHz": 0.566}}}, "ground_state": {"method": "r²SCAN", "program": "dft", "energy_above_hull_meV_per_atom": 66, "magnetic_order": "none"}, "notes_on_the_results": {"notes": ["At Al, a coarser mesh of k-points changes the gradient by 5%.", "By Löwdin's projections, Al's p orbital along the axis of Vzz holds 0.73 electrons, and the two across it 0.73 each on average. These counts move charge from anions to cations, so they compare only between sites with like neighbours, and to about 0.03 electron. In our tests an imbalance of under 0.2 electron followed the gradient poorly.", "At Ag, a coarser mesh of k-points may change the gradient by up to a quarter, or by 0.04 × 10²¹ V/m² where it is small.", "The remaining notes are on the crystal's structure and ground state.", "Another structure of this formula, one from Alexandria in space group R-3m, lies 56 meV per atom below the crystal."]}, "run_times": {"this_property": ["r²SCAN single point with electric field gradients (5 atoms, 4,860 k-points): 7 s on 16 vCPUs (Intel Xeon).", "r²SCAN single point with electric field gradients (5 atoms, 2,592 k-points): 14 s on 4 vCPUs (Intel Xeon).", "r²SCAN single point (5 atoms, 1,215 k-points): 12 s on 4 vCPUs (Intel Xeon).", "Together these used 3.6 vCPU-minutes."]}}